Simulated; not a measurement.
{"formula": "RbInI4", "space_group": "R3c", "property": "band gap under pressure", "method": {"name": "r²SCAN+rVV10, from cells of slightly less and more volume with the shape and atoms relaxed, at 0 K", "program": "dft", "known_error": "In our tests of r²SCAN on nine mostly stiff crystals without moments, the gap's dE/d ln V was on average 1.0 eV from the measured one and its dE/dP 7 meV per GPa, though a soft crystal's error per GPa can be many times that."}, "notes": ["The slopes leave out spin–orbit coupling, which can change them.", "The remaining notes are on the crystal's structure and ground state.", "The gap of a halide in r²SCAN+rVV10 is typically 25 to 35% too narrow, by our tests.", "With spin–orbit coupling a gap in r²SCAN+rVV10 is usually too narrow, so it needn't be nearer the real one than the gap without."], "caution": "Some of these results are doubtful; see the notes after them.", "values": {"gap_slope_with_pressure_meV_per_GPa": -134, "gap_slope_with_log_volume_eV": 1.2, "least_direct_gap_slope_with_log_volume_eV": 1.2, "hydrostatic_bulk_modulus_GPa": 9.0}, "structure": {"cell": {"a": 24.139, "c": 9.738}, "sites": [["Rb", "18b", 0.0084, 0.2145, 0], ["In", "18b", 0.0136, 0.1996, 0.5226], ["I", "18b", 0.0392, 0.115, 0.3934], ["I", "18b", 0.0448, 0.4928, 0.3423], ["I", "18b", 0.0607, 0.3876, 1.001], ["I", "18b", 0.1997, 0.4444, 0.3611]], "relaxed_in": "r²SCAN+rVV10", "starting_structure": "a measured one from the Crystallography Open Database"}, "ground_state": {"method": "r²SCAN+rVV10", "program": "dft", "energy_above_hull_meV_per_atom": 0, "band_gap_eV": 2.9, "band_gap_with_spin_orbit_eV": 2.64, "magnetic_order": "none"}, "notes_on_the_results": {"notes": ["With 2% less and more volume (steps of 0.02 in ln V), and the shape and atoms relaxed, the pressure changes by +0.19 and −0.17 GPa, which is a bulk modulus of 9.0 GPa. Each 1% of volume changes a by 0.34% and c by 0.32%.", "The r²SCAN+rVV10 gap changes by −24 meV when squeezed and by +24 meV when stretched, so dE/d ln V is 1.20 eV and dE/dP is −134.0 meV per GPa.", "The gap stays direct, so the least direct gap has nearly the same slope.", "Its elastic constants didn't settle whether the structure is mechanically stable, and these results are for it with its symmetry kept.", "The remaining notes are on the crystal's structure and ground state.", "Learned potentials relaxed some other structures of this formula and put them higher, and DFT didn't calculate them, so one may still be lower.", "The ground state's band edges weren't searched for again with spin–orbit coupling, so its gap with that may be too wide."]}, "run_times": {"this_property": ["r²SCAN+rVV10 relaxation in a fixed cell, 7 runs (36 atoms, 32 k-points): from 26 s (1 step) to 3.5 min (6 steps) on 16 vCPUs, summing to 15 min.", "r²SCAN+rVV10 single point with band energies, 3 runs (36 atoms, 7 k-points, bands at 24 k-points): 68 s to 2.1 min each on 16 vCPUs (Intel Xeon), summing to 5.0 min.", "Together these used 5.3 vCPU-hours."]}}